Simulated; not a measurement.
{"formula": "Rb2Hg2PdCl8", "space_group": "C2/m", "property": "Seebeck coefficient against doping and temperature", "of": {"carriers": "holes"}, "method": {"name": "Boltzmann equation at a constant relaxation time, on HSE06's bands with spin–orbit coupling, as our own script fitted them to its levels and r²SCAN's", "program": "The DFT code and BoltzTraP2 26.3.1", "known_error": "In our only tests with gaps over 1 eV in r²SCAN, on three oxides and TiCoSb, whose gaps reach 2.2 eV, it fell short of all 14 measured coefficients, typically by a third. Our checks add no k-points between the lines that a note describes, so a value can occasionally be off by several times what they show, above all where many bands cross near an edge, as in a supercell."}, "notes": ["Each mass is that of one parabolic band with as many holes and the same conductivity or Seebeck coefficient.", "The values without an axis are for grains of all orientations side by side. In so low a symmetry the axes are the conductivity's principal ones, which are found anew at each doping and temperature.", "While one sign of carrier conducts, the coefficient depends on how the relaxation time changes with energy, and not on its length. The second set of values has scattering in proportion to the density of states, which in doped crystals missed measurements by more, nearly always falling short, and sometimes had the wrong sign.", "The highest power factor is sought among the dopings of 10¹⁷ to 10²¹ per cm³ that give the coefficient the carriers' own sign, and leave the Fermi level within 0.5 eV of the gap.", "Doping only moves the Fermi level in the static crystal's bands, which is crude at 10²¹ per cm³. Phonon drag and polarons are left out, and whether the crystal can be so doped or so heated isn't calculated.", "The remaining notes are on the crystal's structure and ground state.", "In our tests on compounds of Rh, Ir, Pd, Pt or Au with oxygen or a halogen, the gap in r²SCAN+rVV10 was typically 30 to 50% narrower than HSE06's, which may itself be too wide."], "values": {"net_doping_per_cm3": [1e+18, 1e+19, 1e+20, 1e+21], "seebeck_coefficient_microvolt_per_K": {"300 K": [680, 482, 284, 84], "600 K": [722, 523, 324, 118], "900 K": [747, 548, 349, 145]}, "seebeck_coefficient_with_scattering_by_density_of_states_microvolt_per_K": {"300 K": [645, 446, 249, 52], "600 K": [699, 501, 302, 96], "900 K": [731, 532, 334, 130]}, "seebeck_coefficient_by_axis_microvolt_per_K": {"best conducting": {"300 K": [680, 481, 283, 81], "600 K": [719, 520, 321, 114], "900 K": [741, 543, 343, 137]}, "second": {"300 K": [688, 489, 291, 90], "600 K": [728, 529, 330, 124], "900 K": [759, 561, 362, 161]}, "third": {"300 K": [661, 462, 267, 93], "600 K": [726, 528, 330, 130], "900 K": [754, 555, 356, 154]}}, "conductivity_over_relaxation_time_1e18_per_ohm_m_s": {"300 K": [0.0062, 0.061, 0.6, 4.4], "600 K": [0.0031, 0.031, 0.3, 2.4], "900 K": [0.0019, 0.019, 0.18, 1.5]}, "conductivity_over_relaxation_time_by_axis_1e18_per_ohm_m_s": {"best conducting": {"300 K": [0.013, 0.13, 1.2, 8.9], "600 K": [0.0063, 0.063, 0.61, 4.7], "900 K": [0.0037, 0.037, 0.36, 2.9]}, "second": {"300 K": [0.0046, 0.046, 0.45, 3.5], "600 K": [0.0025, 0.025, 0.24, 1.9], "900 K": [0.0015, 0.015, 0.15, 1.3]}, "third": {"300 K": [0.0012, 0.012, 0.11, 0.72], "600 K": [0.00059, 0.0058, 0.057, 0.44], "900 K": [0.00036, 0.0036, 0.035, 0.29]}}, "fermi_level_below_the_valence_band_top_eV": {"300 K": [-0.15, -0.09, -0.03, 0.04], "600 K": [-0.37, -0.25, -0.13, 0.01], "900 K": [-0.59, -0.41, -0.23, -0.04]}, "conductivity_mass_in_electron_masses": {"300 K": [4.6, 4.6, 4.7, 6.5], "600 K": [9.0, 9.0, 9.3, 12], "900 K": [15, 15, 15, 19]}, "seebeck_mass_in_electron_masses": {"300 K": [4.3, 4.2, 4.1, 2.9], "600 K": [2.9, 2.9, 2.9, 2.2], "900 K": [2.4, 2.4, 2.3, 1.9]}, "highest_power_factor_over_relaxation_time_1e10_W_per_m_K2_s": {"300 K": 6.0, "600 K": 4.6, "900 K": 3.6}, "doping_at_that_power_factor_per_cm3": {"300 K": 3e+20, "600 K": 4e+20, "900 K": 5e+20}, "seebeck_coefficient_at_that_power_factor_microvolt_per_K": {"300 K": 188, "600 K": 202, "900 K": 204}, "gap_of_these_bands_eV": 3.24}, "structure": {"cell": {"a": 11.426, "b": 6.698, "c": 9.665, "beta": 109.36}, "sites": [["Rb", "4i", 0.3969, 0, 0.172], ["Hg", "4i", 0.1335, 0, 0.4015], ["Pd", "2a", 0, 0, 0], ["Cl", "4i", 0.0844, 0, 0.6937], ["Cl", "4i", 0.3503, 0, 0.5051], ["Cl", "8j", 0.1341, 0.2412, 0.1361]], "relaxed_in": "r²SCAN+rVV10", "starting_structure": "a calculated one from the Materials Project"}, "ground_state": {"method": "r²SCAN+rVV10", "program": "dft", "energy_above_hull_meV_per_atom": 0, "magnetic_order": "none"}, "notes_on_the_results": {"notes": ["The bands are r²SCAN's, corrected by a fit to HSE06's own levels at 48 k-points. Near the edges the fit misses a point that is left out of it by about 13 meV, on average.", "The bands have a gap of 3.24 eV, against a gap of 1.90 eV in r²SCAN with spin–orbit coupling.", "Within 0.3 eV of their top, the valence bands have maxima at the zone-boundary point k = (0.5, 0.5, 0) (2 valleys) and at the zone-boundary point k = (0.5, 0.5, −0.5) (2 valleys, 0.21 eV lower). Here k is in the reciprocal axes of the conventional cell. Valleys with a barrier of under 15 meV between them count as one. Where two bands cross, the interpolation can make the crossing look like a valley.", "The sums count the calculated bands' states within 1.2 eV of the band edges, with BoltzTraP2's limit on the Fermi function's argument (fd._FD_XMAX) set to 60. For the second set, our script finds the mean squared velocity at each energy in bins of 0.005 meV, on up to eight randomly shifted k-meshes.", "BoltzTraP2 interpolated the bands from 627 k-points that symmetry leaves distinct, and misses further points near the edges by about 1 meV. The crystal's lattice planes lie up to 9.1 Å apart, so each k-point near a band edge was put on a line of 16 across the zone, at right angles to those planes. As a check, the sums were repeated with lines of half as many, and with a Fourier series that is smoother from one line to the next, each time with other random shifts. That changes the given tables of Seebeck coefficients and conductivities by 1% or less, with a coefficient's size taken as at least 86 μV/K and at most 500."]}, "run_times": {"this_property": ["r²SCAN single point, 2 runs (13 atoms): 17 s (30 k-points) and 27 s (120 k-points) on 4 vCPUs.", "r²SCAN single point with band energies, 2 runs (13 atoms, 30 k-points): 8 s (bands at 53 k-points) and 13 s (bands at 77 k-points) on 16 vCPUs (AMD EPYC).", "r²SCAN single point with band energies (13 atoms, 30 k-points, bands at 15 k-points): 22 s on 4 vCPUs (AMD EPYC).", "r²SCAN+SOC single point with band energies, 4 runs (13 atoms, 30 k-points): from 13 s (bands at 6 k-points) to 44 s (bands at 103 k-points) on 16 vCPUs, summing to 1.7 min.", "Gaussian-process model of a hybrid's correction to the bands, 4 runs: 1 to 2 s each on 4 vCPUs (Intel Xeon), summing to 5 s.", "HSE06+SOC single point with band energies, 3 runs (13 atoms, 15 k-points, light settings): from 98 s (bands at 12 k-points) to 2.5 min (bands at 18 k-points) on 16 vCPUs, summing to 5.9 min.", "r²SCAN+SOC single point with band energies, 5 runs (13 atoms, 30 k-points): from 60 s to 6.7 min (both of those: bands at 101 k-points) on 16 vCPUs (Intel Xeon), summing to 22 min.", "BoltzTraP2, band interpolation and Boltzmann transport, 3 runs (13 atoms, 10 bands): from 16 s (319 irreducible k-points) to 19 s (627 irreducible k-points) on 4 vCPUs (AMD EPYC), summing to 52 s.", "BoltzTraP2, band interpolation and search for valleys (13 atoms, 10 bands, 130 irreducible k-points): 3 s on 4 vCPUs (AMD EPYC).", "Together these used 8.0 vCPU-hours."]}}